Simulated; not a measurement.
{"formula": "SmCo4B4", "space_group": "P4_2/n", "property": "Bader charges", "method": {"name": "r²SCAN, with Bader's analysis of the density", "program": "our DFT code", "known_error": "In our tests on ten compounds of lanthanides with 4f in the core, our DFT code's charge on the lanthanide was 0.03 to 0.08 e higher than VASP's, and no other element's differed by more."}, "notes": ["A Bader charge is not an oxidation state: in a salt it's usually smaller, and in an alloy it also counts how the atoms share the space.", "Our own script averages the atoms' charges, and gives any maximum of the density on a bond between two like atoms of a non-metal or metalloid to those atoms.", "Electrons between the atoms, as in an electride, count as an atom's unless the density has a maximum there.", "The remaining notes are on the crystal's structure and ground state.", "Sm is calculated as trivalent, with its 4f electrons held in the core, so their moment and levels are left out. Its PAW file is pslibrary's, regenerated with an added f projector that was set by agreement with VASP."], "caution": "The crystal's structure or ground state is in some doubt; see the notes after the results.", "values": {"mean_charges_e": {"Sm": 1.66, "Co": -0.02, "B": -0.4}, "mean_basin_volumes_Å3": {"Sm": 15.9, "Co": 10.5, "B": 8.5}}, "structure": {"origin_choice": 2, "cell": {"a": 6.981, "c": 3.768}, "sites": [["Sm", "2a", 0.25, 0.25, 0.25], ["Co", "8g", 0.1083, 0.6342, 0.1439], ["B", "8g", 0.0467, 0.9119, 0.1469]], "relaxed_in": "r²SCAN", "starting_structure": "a calculated one from the Materials Project"}, "ground_state": {"method": "r²SCAN", "program": "our DFT code", "energy_above_hull_meV_per_atom": 0, "magnetic_order_without_4f_moments": "antiferromagnetic", "kind_of_order_is_decided_in_this_method": false}, "notes_on_the_results": {"notes": ["The remaining notes are on the crystal's structure and ground state.", "One compound that might be among its lowest competing phases, Sm₁₁Co₄₀B₄₀ (from the Materials Project, space group P-42_1c, with 182 atoms in its primitive cell), went uncalculated, so the energy above the hull may be too low.", "Learned potentials relaxed some other structures of this formula and put them higher, and DFT didn't calculate them, so one may still be lower.", "The magnetic order is undecided, since the lowest states are too close to rank with confidence. DFT often gives a metal weak moments, outside its 4f shells, that the real one lacks, so this one's may not be real."]}, "run_times": {"this_property": ["Our DFT code, r²SCAN single point with Bader charges (36 atoms, 256 k-points, spin-polarised): 2.8 min on 16 vCPUs (AMD EPYC)."]}}